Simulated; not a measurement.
{"formula": "Cs2CaMgSb2", "space_group": "P-4m2", "property": "Mössbauer parameters", "of": {"nucleus": "121Sb"}, "method": {"name": "r²SCAN+rVV10", "program": "dft", "known_error": "In our tests its isomer shifts missed 16 measured ones by 0.5 mm/s on average, and its quadrupole couplings missed 83 measured ones of various elements, three of them Sb's, by 10% in the median."}, "notes": ["The parameters are for atoms at rest. Velocities are for the γ ray of 37.13 keV. The coupling is eQVzz, for the ground level's tabulated quadrupole moment Q of −543 mb (Stone, IAEA, INDC(NDS)-0833, 2021).", "The isomer shift is against InSb, from the density at the nucleus by a straight line that is fitted to the measured shifts of 16 sites. In our tests that line put InSb itself at +0.47 mm/s, and not at zero. How well it ranks similar crystals hasn't been tested.", "Spin–orbit coupling is left out, which can move the gradients at and beside Sb. In our tests it moved some heavy elements' by next to nothing, and Bi's in Bi₂Se₃ by over half.", "The remaining notes are on the crystal's structure and ground state.", "The gap in r²SCAN+rVV10 is typically 20 to 30% too narrow, by our tests.", "With spin–orbit coupling a gap in r²SCAN+rVV10 is usually too narrow, so it needn't be nearer the real one than the gap without."], "values": {"sites": {"Sb": {"isomer_shift_mm_per_s": 1.12, "quadrupole_coupling_mm_per_s": 7.53, "Vzz_1e21_V_per_m2": -17.2, "asymmetry": 0.7, "Vzz_axis": "at right angles to c"}}}, "structure": {"cell": {"a": 5.147, "c": 8.84}, "sites": [["Cs", "2g", 0, 0.5, 0.3624], ["Ca", "1a", 0, 0, 0], ["Mg", "1b", 0.5, 0.5, 0], ["Sb", "2g", 0, 0.5, 0.8134]], "relaxed_in": "r²SCAN+rVV10", "starting_structure": "a calculated one from the Open Quantum Materials Database"}, "ground_state": {"method": "r²SCAN+rVV10", "program": "dft", "energy_above_hull_meV_per_atom": 7, "magnetic_order": "none"}, "notes_on_the_results": {"notes": ["By Löwdin's projections, Sb's valence shell holds 1.63 s and 4.30 p electrons, of which the p orbital along the axis of Vzz holds 1.48 electrons, and the two across it 1.41 each on average. These counts move charge from anions to cations, so they compare only between sites with like neighbours, and to about 0.03 electron. In our tests an imbalance of under 0.2 electron followed the gradient poorly. In a few test crystals an s electron was worth about −19 mm/s of shift, and a p electron +1."]}, "run_times": {"this_property": ["r²SCAN+rVV10 single point with electric field gradients (6 atoms, 150 k-points): 19 s on 4 vCPUs (Intel Xeon).", "r²SCAN+rVV10 single point (6 atoms, 150 k-points): 25 s on 4 vCPUs (Intel Xeon).", "Together these used 2.9 vCPU-minutes."]}}